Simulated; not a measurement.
{"series": "Permittivity and gap: perovskite AZrO₃ with 4 Ca for A in 8 formula units, with its cations in a quasi-random order, stress-free", "what_changes": "A", "about": "These values are gathered from the members' own records, and the series may have further members that aren't given here. A pair of members is compared in the methods that have both. The methods disagree on it if two put it in opposite orders, each by more than any stated margin, and it's otherwise too close to tell if one is within that margin. Signs are counted likewise. A percentage is null where the mean size is within the margin. Agreement between methods doesn't show that they're right.", "quantities": [{"quantity": "1000 over the mean static permittivity", "methods_and_checks": ["DFT in VASP at 0 K, in small ordered cells, from structures that the learned potential PET-MAD proposed. Each functional has its own relaxations. A ferroelectric cell's permittivity is that of one frozen domain. So a dopant or strain that makes it more polar can lower it here, and yet raise it at room temperature, by bringing the Curie point nearer. No such permittivity has a check against measurements. Of the checks against measurements that bear on such cells, r²SCAN+rVV10 passed 2 and missed 1, as the members' records say. It missed the check of changes with doping and alloying. A doped cell is one arrangement in one shape of cell, either of which can decide the sign of a change."], "members": [{"member": "Ba", "note": "As the cell repeats, its added Ca atoms form an endless network of sites under 4 Å apart. By formal charges, its ions' shifts give a polarisation in µC/cm² of 15 in r²SCAN+rVV10, 8 in PBEsol and 8.5 in the LDA. Its own record lists a doubt."}, {"member": "Sr", "note": "As the cell repeats, its added Ca atoms form an endless network of sites under 4 Å apart. By formal charges, its ions' shifts give a polarisation in µC/cm² of 2 in r²SCAN+rVV10, 1.8 in PBEsol and 1.9 in the LDA. Its own record lists a doubt.", "r²SCAN+rVV10": 28.2, "PBEsol": 25.5, "LDA": 28.4}]}, {"quantity": "the permittivity between fields of ±1 MV/cm along the most polarisable axis", "methods_and_checks": ["DFT in VASP at 0 K, in small ordered cells, from structures that the learned potential PET-MAD proposed. Each functional has its own relaxations. For such cells it has no check against measurements. A doped cell is one arrangement in one shape of cell, either of which can decide the sign of a change."], "members": [{"member": "Ba", "note": "As the cell repeats, its added Ca atoms form an endless network of sites under 4 Å apart. The field switches it in r²SCAN+rVV10. Its own record lists a doubt."}, {"member": "Sr", "note": "As the cell repeats, its added Ca atoms form an endless network of sites under 4 Å apart. Its own record lists a doubt.", "r²SCAN+rVV10": 42.8, "PBEsol": 49.0, "LDA": 45.3}]}, {"quantity": "the gap, in eV", "methods_and_checks": ["DFT in VASP at 0 K, in small ordered cells, from structures that the learned potential PET-MAD proposed. Each functional has its own relaxations, but for the hybrids and any G₀W₀, which are on the r²SCAN+rVV10 structures. Of the checks against measurements that bear on such cells, HSE06 passed 1 and missed none, as the members' records say. A doped cell is one arrangement in one shape of cell, either of which can decide the sign of a change."], "members": [{"member": "Ba", "note": "As the cell repeats, its added Ca atoms form an endless network of sites under 4 Å apart. Its own record lists a doubt.", "r²SCAN+rVV10": 3.91, "PBEsol": 3.41, "LDA": 3.41, "HSE06": 4.96, "dielectric-dependent hybrid": 5.32}, {"member": "Sr", "note": "As the cell repeats, its added Ca atoms form an endless network of sites under 4 Å apart. Its own record lists a doubt.", "r²SCAN+rVV10": 4.45, "PBEsol": 3.89, "LDA": 3.92, "HSE06": 5.54, "dielectric-dependent hybrid": 5.95}], "agreement": {"margin": 0.02, "all methods": {"on_each_member's_sign": {"agree": 2, "disagree": 0}, "on_each_pair's_order": {"agree": 1, "disagree": 0}}, "PBEsol against r²SCAN+rVV10": {"on_each_member's_sign": {"agree": 2, "disagree": 0}, "on_each_pair's_order": {"agree": 1, "disagree": 0}, "mean_difference": -0.53, "mean_absolute_difference_as_percent_of_the_mean_size": 12.7, "mean_absolute_difference_in_changes_between_members_as_percent_of_their_mean_size": 11.1}, "LDA against r²SCAN+rVV10": {"on_each_member's_sign": {"agree": 2, "disagree": 0}, "on_each_pair's_order": {"agree": 1, "disagree": 0}, "mean_difference": -0.515, "mean_absolute_difference_as_percent_of_the_mean_size": 12.3, "mean_absolute_difference_in_changes_between_members_as_percent_of_their_mean_size": 5.6}, "HSE06 against r²SCAN+rVV10": {"on_each_member's_sign": {"agree": 2, "disagree": 0}, "on_each_pair's_order": {"agree": 1, "disagree": 0}, "mean_difference": 1.07, "mean_absolute_difference_as_percent_of_the_mean_size": 25.6, "mean_absolute_difference_in_changes_between_members_as_percent_of_their_mean_size": 7.4}, "dielectric-dependent hybrid against r²SCAN+rVV10": {"on_each_member's_sign": {"agree": 2, "disagree": 0}, "on_each_pair's_order": {"agree": 1, "disagree": 0}, "mean_difference": 1.46, "mean_absolute_difference_as_percent_of_the_mean_size": 34.8, "mean_absolute_difference_in_changes_between_members_as_percent_of_their_mean_size": 16.7}}}]}